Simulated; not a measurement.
{"formula": "Rb3Hg2F9", "space_group": "P-3m1", "property": "relaxed structure and formation energy", "method": {"name": "r²SCAN", "program": "dft", "known_error": "On oxides and halides in our tests, it missed measured formation enthalpies by 0.07 eV per atom and volumes by 1% on average. Its competing phases and elements may have used any of our builds. Put on one zero, their energies agreed within 0.13 meV per atom in nine of ten, but about one magnetic run in fifty ended in another state."}, "notes": ["A learned potential took the relaxation's first steps, and DFT finished it. No distortion of lower symmetry was looked for, except any that an order of spins or orbitals brings, so the crystal may be unstable against one.", "The values with spin–orbit coupling rest on a further run, with no atom moved and the spins started along c. All the others leave it out.", "The hull is built from a list of measured and predicted phases of these elements, in the same method. Most of those were relaxed by a learned potential and then loosely by DFT, which in a few left the potential's cell as it was.", "A label such as Rb1 counts that element's sites, in the structure's order.", "The formation energy is relative to bcc Rb, solid Hg and F₂ molecules.", "Our list of phases has no other structure of this formula, so none was compared.", "Its gap is called direct or indirect in the zone of the magnetic cell, which is twice as large as the crystal's primitive cell and folds its bands.", "r²SCAN can choose the wrong magnetic order, or give one to a crystal that really has none."], "caution": "Some of these results are doubtful; see the notes after them.", "structure": {"cell": {"a": 6.165, "c": 7.827}, "sites": [["Rb", "1a", 0, 0, 0], ["Rb", "2d", "1/3", "2/3", 0.3697], ["Hg", "2d", "1/3", "2/3", 0.8349], ["F", "3e", 0.5, 0, 0], ["F", "6i", 0.1682, 0.8318, 0.6862]], "relaxed_in": "r²SCAN", "before_relaxation": {"source": "a calculated one from the Alexandria database", "space_group": "P-3m1", "cell": {"a": 6.306, "c": 8.039}, "sites": [["Rb", "1a", 0, 0, 0], ["Rb", "2d", "1/3", "2/3", 0.3735], ["Hg", "2d", "1/3", "2/3", 0.8377], ["F", "3e", 0.5, 0, 0], ["F", "6i", 0.1698, 0.8302, 0.6885]]}}, "values": {"formation_energy_eV_per_atom": -2.024, "energy_above_hull_meV_per_atom": 46, "cohesive_energy_eV_per_atom": 2.82, "band_gap_eV": 0.19, "gap_is_direct": true, "least_direct_gap_eV": 0.19, "density_g_per_cm3": 5.34, "volume_Å3_per_atom": 18.4, "magnetic_order": "antiferromagnetic", "kind_of_order_is_decided_in_this_method": false, "net_moment_μB_per_formula_unit": 0.0, "formation_energy_with_spin_orbit_eV_per_atom": -2.031, "band_gap_with_spin_orbit_eV": 0.19, "dimensions_of_bonding": 3, "is_polar": false, "nearest_neighbours_Å": {"Hg–F": 2.11, "Rb–F": 3.04}, "neighbours": {"Rb1": "12 F (6 at 3.04 and 6 at 3.08 Å) [RbF₁₂ cuboctahedron]", "Rb2": "12 F (3 at 3.04, 6 at 3.11 and 3 at 3.40 Å) [RbF₁₂ cuboctahedron]", "Hg": "6 F (3 at 2.11 and 3 at 2.20 Å) [HgF₆ octahedron]", "F1": "2 Hg at 2.20 Å (180° apart) and 4 Rb (2 at 3.08 and 2 at 3.40 Å)", "F2": "1 Hg at 2.11 Å and 4 Rb (2 at 3.04 and 2 at 3.11 Å)"}, "shortest_distances_of_other_pairs_Å": {"Rb–Hg": 3.64}, "lowest_mixture_of_other_formulas": [{"formula": "Rb2HgF5", "space_group": "C2/c", "share_of_atoms": 0.571, "formation_energy_eV_per_atom": -2.179, "structure_is_by_analogy": true}, {"formula": "RbHgF4", "space_group": "C2/c", "share_of_atoms": 0.429, "formation_energy_eV_per_atom": -1.924, "structure_is_from": "Alexandria"}], "energy_above_that_mixture_meV_per_atom": 46}, "notes_on_the_results": {"notes": ["Through its 6 F, Hg shares corners with 3 Hg (Hg–F–Hg 180°). That count leaves out Rb.", "The relaxed crystal is itself among the listed phases, one from Alexandria.", "The magnetic order is undecided, since the states that were compared may fill their orbitals differently.", "In its magnetic order, a distortion strains the crystal by up to 1.8% and shifts atoms by up to 0.04 Å, which is averaged out in the structure that is given. Before that averaging, Hg has 6 F at 2.09 to 2.21 Å.", "Spin–orbit coupling changes the gap by at most a third, and on average narrows the direct gaps by under a third of the least one, so the bands are taken not to be inverted by it.", "In r²SCAN, a gap as narrow as this crystal's is often half the real one, or less."]}, "run_times": {"relaxation_and_ground_state": ["The learned potential PET-MAD, first guess at the structure, which DFT may not use (14 atoms): 13 s on 4 vCPUs (Intel Xeon).", "r²SCAN single point, 5 runs (14 atoms): from 16 s (36 k-points, spin-polarised) to 46 s (100 k-points, spin-polarised, light settings) on 4 vCPUs (Intel Xeon), summing to 1.9 min.", "r²SCAN single point, 9 runs (spin-polarised): from 9 s (28 atoms, 50 k-points, light settings) to 38 s (28 atoms, 72 k-points, light settings) on 16 vCPUs, summing to 3.5 min.", "r²SCAN relaxation, 2 runs (spin-polarised, 6 steps): 17 s (14 atoms, 144 k-points) and 44 s (28 atoms, 36 k-points) on 16 vCPUs (Intel Xeon).", "r²SCAN single point with band energies, 3 runs (28 atoms, spin-polarised): from 13 s (24 k-points, bands at 14 k-points) to 90 s (72 k-points, bands at 94 k-points) on 16 vCPUs (Intel Xeon), summing to 2.3 min.", "r²SCAN+SOC single point with band energies, 2 runs (28 atoms, 24 k-points): 54 s (bands at 14 k-points) and 81 s (with a search for the band edges over many further k-points) on 16 vCPUs (Intel Xeon).", "Together these used 2.6 vCPU-hours."]}}